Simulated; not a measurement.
{"formula": "ScRhZn4", "space_group": "F-43m", "property": "band gap under pressure", "method": {"name": "r²SCAN, from cells of slightly less and more volume with the shape and atoms relaxed, at 0 K", "program": "dft", "known_error": "In our tests of r²SCAN on nine mostly stiff crystals without moments, the gap's dE/d ln V was on average 1.0 eV from the measured one and its dE/dP 7 meV per GPa, though a soft crystal's error per GPa can be many times that."}, "notes": ["The remaining notes are on the crystal's structure and ground state.", "In an intermetallic compound, boride, carbide or silicide of a transition metal, the gap in r²SCAN can be too wide as well as too narrow."], "caution": "Some of these results are doubtful; see the notes after them.", "values": {"gap_slope_with_pressure_meV_per_GPa": 12.5, "gap_slope_with_log_volume_eV": -1.66, "least_direct_gap_slope_with_log_volume_eV": -0.8, "hydrostatic_bulk_modulus_GPa": 133}, "structure": {"cell": {"a": 7.007}, "sites": [["Sc", "4a", 0, 0, 0], ["Rh", "4c", 0.25, 0.25, 0.25], ["Zn", "16e", 0.6243, 0.6243, 0.6243]], "relaxed_in": "r²SCAN", "starting_structure": "a calculated one from the Alexandria database"}, "ground_state": {"method": "r²SCAN", "program": "dft", "energy_above_hull_meV_per_atom": 0, "band_gap_eV": 0.48, "magnetic_order": "none"}, "notes_on_the_results": {"notes": ["With 2% less and more volume (steps of 0.02 in ln V), and the shape and atoms relaxed, the pressure changes by +2.79 and −2.54 GPa, which is a bulk modulus of 133 GPa.", "The r²SCAN gap changes by +34 meV when squeezed and by −33 meV when stretched, so dE/d ln V is −1.66 eV and dE/dP is 12.5 meV per GPa.", "The least direct gap changes by +16 meV when squeezed and by −16 meV when stretched, so its dE/d ln V is −0.80 eV and its dE/dP is 6.0 meV per GPa.", "A slope of under 1 eV in the volume is within the method's error, so even its sign is unsure."]}, "run_times": {"this_property": ["r²SCAN relaxation in a fixed cell, 3 runs (6 atoms, 432 k-points): from 9 s (2 steps) to 11 s (3 steps) on 4 vCPUs (AMD EPYC), summing to 29 s.", "r²SCAN single point with band energies, 3 runs (6 atoms, 7×7×7 k-mesh, bands at 21 k-points): 6 to 7 s each on 4 vCPUs (AMD EPYC), summing to 20 s.", "Together these used 3.3 vCPU-minutes."]}}